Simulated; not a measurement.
{"formula": "GaN", "space_group": "P6_3mc", "property": "point defect", "of": {"defect": "Fe on Ga's site"}, "method": {"name": "r²SCAN supercell at one k-point, searched from several starting structures in PBEsol, corrected for its size, and set against HSE06's band edges, with the energies of the states that are stable or nearly so from a larger supercell of 140 atoms", "program": "VASP 6.6.1, with our DFT code for the band edges and the permittivity, and pydefect 0.10.1 for the correction", "known_error": "Twenty-nine levels of Ti to Cu, nearly all in tetrahedral semiconductors, were 0.2 eV from measured ones on average, but both in gaps of over 3.5 eV were 0.8 too high; formation energies were 0.5 eV off for Schottky and Frenkel pairs, nearly all in halides, and a like calculation of neutral oxygen vacancies was 0.8 eV off; those tests had no larger supercell. This method failed a later check on 3d metals on a host atom's site, though it would have passed without the cases in Ge. It missed 8 of 35 measured levels, and we allowed at most a fifth. With each missed one put at a band edge, it was off by 19% of the gap on average, and a guess of mid-gap by 23%. That leaves out 10 more, which it hadn't been run for. Of the 19 in hosts other than Ge it missed 1, and was off by 10%, against that guess's 24%."}, "notes": ["Charges from +3 to −3 were calculated, in a supercell of 72 atoms whose images lie 9.5 Å apart. There, at one mean-value k-point, away from Γ, VASP relaxed 37 defect structures with PBEsol, and then, with r²SCAN, the best at each charge that the defect held. A relaxation stops, often at its first step in the second functional, once it is predicted to gain under 4 meV more in the first or 8 meV in the second, and that gain is counted. One that runs out of steps may have up to 50 meV left. The size correction (after Kumagai and Oba) uses a static permittivity of 9.6 to 10.6 by axis.", "N₂ is taken as no richer than at 1000 K and 1 bar, and all else is at 0 K.", "The remaining notes are on the crystal's structure and ground state.", "The gap in r²SCAN is typically 20 to 30% too narrow, by our tests."], "caution": "Some of these results are doubtful; see the notes after them.", "values": {"host_band_gap_eV": 3.2, "stable_charges": [2, 1, 0, -1], "transition_levels": [{"charges": "+2/+1", "above_valence_band_eV": 0.15, "below_conduction_band_eV": 3.05}, {"charges": "+1/0", "above_valence_band_eV": 0.53, "below_conduction_band_eV": 2.67}, {"charges": "0/-1", "above_valence_band_eV": 3.03, "below_conduction_band_eV": 0.16}], "formation_energy_with_fermi_level_at_valence_band_top_eV": {"+3": 0.94, "+2": 0.75, "+1": 0.9, "0": 1.43, "-1": 4.46}, "formation_energy_with_fermi_level_in_mid_gap_eV": 1.43, "growth_for_these_energies": {"favours_the_defect": "most", "chemical_potentials_from_elements_at_0_K_eV": {"Fe": -0.08, "Ga": -0.28}, "in_equilibrium_with": ["N₂ gas at 1000 K and 1 bar", "solid Fe₃Ga from the Materials Project"]}, "unpaired_electrons": {"+2": 3, "+1": 4, "0": 5, "-1": 4}, "capture_of_a_carrier": {"charge_before": 1, "captures": "electron", "zero_phonon_line_eV": 2.67, "relaxation_energy_eV": 0.41, "mean_phonon_energy_meV": 76, "huang_rhys_factor": 5.5, "classical_barrier_to_nonradiative_capture_eV": 3.07, "emission_peak_if_radiative_eV": 2.25, "emission_width_at_300_K_eV": 0.44}}, "measured": ["Measured on GaN (wurtzite, P63mc): defect level below the conduction band 0.7 eV (for Fe, deep acceptor).", "Measured on GaN (P63mc): defect level below the conduction band 0.5 eV (for Fe, acceptor-like trap, approximate).", "Measured on GaN (P63mc): defect level below the conduction band 0.58 eV (for Fe, acceptor, Ga site, electron trap E3, DLTS)."], "structure": {"cell": {"a": 3.183, "c": 5.183}, "sites": [["Ga", "2b", "1/3", "2/3", 0], ["N", "2b", "1/3", "2/3", 0.3768]], "relaxed_in": "r²SCAN", "starting_structure": "a calculated one from the Materials Project"}, "ground_state": {"method": "r²SCAN", "program": "our DFT code", "energy_above_hull_meV_per_atom": 0, "magnetic_order": "none"}, "notes_on_the_results": {"notes": ["Aligned by the mean electrostatic potential, HSE06's valence-band top lies 0.56 eV below r²SCAN's, and its conduction-band bottom 0.30 eV above r²SCAN's, whose gap is 2.34 eV with the supercell's settings. Unless it is said below, a deep level stays put while those edges move, so its depth changes by that edge's shift.", "With r²SCAN, VASP also relaxed the states that are stable or nearly so in a larger supercell, of 140 atoms whose images lie 12.2 Å apart, and corrected them likewise. That changed their energies by −0.07 eV at +3, +0.04 eV at +2, +0.09 eV at +1, +0.04 eV at 0 and 0.00 eV at −1. The results include those changes, while the structures, the relaxation that follows a capture and any other state's energy are the first cell's. Counting from the valence-band top, the first cell alone gave (+2/+1) at 0.10 eV; (+1/0) at 0.58 eV; (0/−1) at 3.07 eV.", "At a charge of −1, with four unpaired electrons and 92% of the atoms' spin on one Fe, it has 4 N at 2.02 Å, where Ga had 4 N at 1.95 Å. At a charge of 0, with five unpaired electrons and 84% of the atoms' spin on one Fe, it has 4 N at 1.96 Å, where Ga had 4 N at 1.95 Å. At a charge of +1, with four unpaired electrons and 87% of the atoms' spin on one Fe, it has 4 N at 1.91 Å, where Ga had 4 N at 1.95 Å. At a charge of +2, with three unpaired electrons and 87% of the atoms' spin on one Fe, it has 4 N at 1.84 to 1.87 Å, where Ga had 4 N at 1.95 Å.", "At a charge of +1 the defect can capture an electron from the conduction-band bottom, which frees 2.67 eV. The atoms then move, by 0.9 amu^½ Å in mass-weighted distance, and give 0.41 eV to phonons, so the emission peaks at 2.25 eV. Of that relaxation, 0.15 eV is the correction for the cell's size, mostly for the ions' polarisation beyond it. The motion and its forces are only those within the cell. By the forces that set off that motion, the phonons' mean energy is 76 meV, and so the Huang–Rhys factor is 5.5. That makes the band 0.42 eV wide at half its height in the cold, and 0.44 eV at 300 K. The two states' parabolas cross 3.1 eV up, which is the classical barrier to capture without light. Any error in HSE06's gap passes into these energies. Stiff modes rule the phonons' mean energy, so the Huang–Rhys factor is a lower bound. This isn't the light of a transition within Fe's own d or f shells, which wasn't calculated. In our tests in GaN, this method's emission peaks were 0.15 to 0.9 eV too low.", "Where Fe has a partly filled d or f shell, its levels are less sure, since r²SCAN misplaces such a shell. That near the valence-band top, and at so high a charge, (+2/+1) may not lie in the gap at all, given the error of the correction for the cell's size.", "With the Fermi level at the valence-band top, the formation energy is 16.32 eV at a charge of −3. By these runs that charge is never stable, and in a larger cell the defect may not keep it.", "At a charge of +3, where it isn't stable, the last carriers may be the band's own, which only so small a cell holds near the defect. The level (+2/+1) lies inside r²SCAN's own valence band, and would leave the gap if it moved with that edge to HSE06's. The level (+1/0) lies inside r²SCAN's own valence band, and would leave the gap if it moved with that edge to HSE06's. The level (0/−1) lies inside r²SCAN's own conduction band, and would leave the gap if it moved with that edge to HSE06's. Only the nearest neighbours are listed, so longer bonds may be left out. HSE06 often makes so wide a gap too narrow, by a few tenths of an eV or, in the widest, by over 2 eV, so levels may lie further from one edge or both than is given, and one just inside the true gap may be missed. The edges' error also passes into the formation energies of charged states, and of those with a shallow or localised carrier."]}, "run_times": {"this_property": ["Our DFT code, r²SCAN single point (4 atoms, 245 k-points): 5 s on 4 vCPUs (AMD EPYC).", "Our DFT code, HSE06 single point (4 atoms, 245 k-points): 9 s on 16 vCPUs (AMD EPYC).", "Our DFT code, r²SCAN single point with band energies (4 atoms, 486 k-points, bands at 4 k-points): 3 s on 4 vCPUs (AMD EPYC).", "Our DFT code, r²SCAN DFPT Γ-point phonons, permittivity and Born charges with their ground state (4 atoms, 486 k-points, 486-point k-mesh for the density and further k-points of its own for the field's response): 17 s on 4 vCPUs (AMD EPYC).", "pydefect, finite-size charge corrections, 47 runs: 2 to 3 s each on 4 vCPUs, summing to 99 s.", "Its runs, timed or not, include those on the perfect crystal, and any on an element, but not those behind its hull of competing phases."]}}